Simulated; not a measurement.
{"formula": "Ba2Ca(BO3)2", "space_group": "C2/m", "property": "relaxed structure and formation energy", "method": {"name": "r²SCAN", "program": "dft", "known_error": "On oxides and halides in our tests, it missed measured formation enthalpies by 0.07 eV per atom and volumes by 1% on average. Its competing phases and elements may have used any of our builds. Put on one zero, their energies agreed within 0.13 meV per atom in nine of ten, but about one magnetic run in fifty ended in another state."}, "notes": ["A learned potential took the relaxation's first steps, and DFT finished it. No distortion of lower symmetry was looked for, except any that an order of spins or orbitals brings, so the crystal may be unstable against one.", "The hull is built from a list of measured and predicted phases of these elements, in the same method. Most of those were relaxed by a learned potential and then loosely by DFT, which in a few left the potential's cell as it was.", "A label such as O1 counts that element's sites, in the structure's order.", "The formation energy is relative to bcc Ba, fcc Ca, α-rhombohedral B and O₂ molecules.", "Our list of phases has no other structure of this formula, so none was compared.", "The gap in r²SCAN is typically 20 to 30% too narrow, by our tests."], "values": {"formation_energy_eV_per_atom": -3.101, "energy_above_hull_meV_per_atom": 0, "cohesive_energy_eV_per_atom": 6.34, "band_gap_eV": 4.82, "gap_is_direct": true, "least_direct_gap_eV": 4.82, "density_g_per_cm3": 4.72, "volume_Å3_per_atom": 13.84, "magnetic_order": "none", "dimensions_of_bonding": 3, "is_polar": false, "nearest_neighbours_Å": {"B–O": 1.38, "Ca–O": 2.31, "Ba–O": 2.77}, "neighbours": {"Ba": "9 O at 2.77 to 3.01 Å", "Ca": "6 O (4 at 2.31 and 2 at 2.34 Å) [CaO₆ octahedron, angles 83 to 97°]", "B": "3 O (1 at 1.38 and 2 at 1.39 Å)", "O1": "1 B at 1.38 Å, 1 Ca at 2.34 Å and 3 Ba (2 at 2.86 and 1 at 3.01 Å)", "O2": "1 B at 1.39 Å, 1 Ca at 2.31 Å and 3 Ba (1 at 2.77, 1 at 2.82 and 1 at 2.87 Å)"}, "shortest_distances_of_other_pairs_Å": {"Ba–B": 3.19, "Ba–Ca": 3.58, "Ba–Ba": 3.59}, "lowest_mixture_of_other_formulas": [{"formula": "Ba3(BO3)2", "space_group": "C2/c", "share_of_atoms": 0.667, "formation_energy_eV_per_atom": -3.026, "structure_is_from": "our own calculations"}, {"formula": "Ca3(BO3)2", "space_group": "R-3c", "share_of_atoms": 0.333, "formation_energy_eV_per_atom": -3.146, "structure_is_from": "the Materials Project"}], "energy_above_that_mixture_meV_per_atom": -35}, "measured": ["Measured at an unlisted temperature: a = 9.636 Å, b = 5.432 Å, c = 6.635 Å and β = 119.38° (Main Group Met. Chem. 18, 35, 1995; COD 1510656). The relaxed volume is 0.6% larger. In the measured cell, the relaxed fractional coordinates put every atom within 0.03 Å of its measured place.", "Measured: volume 13.76 Å³/atom (diffraction)."], "structure": {"cell": {"a": 9.674, "b": 5.446, "c": 6.64, "beta": 119.52}, "sites": [["Ba", "4i", 0.2115, 0, 0.6843], ["Ca", "2a", 0, 0, 0], ["B", "4i", 0.4371, 0, 0.2449], ["O", "4i", 0.2771, 0, 0.1763], ["O", "8j", 0.0176, 0.2805, 0.2733]], "relaxed_in": "r²SCAN", "before_relaxation": {"source": "a measured one from the Crystallography Open Database", "space_group": "C2/m", "cell": {"a": 9.636, "b": 5.432, "c": 6.635, "beta": 119.38}, "sites": [["Ba", "4i", 0.2112, 0, 0.6832], ["Ca", "2a", 0, 0, 0], ["B", "4i", 0.437, 0, 0.248], ["O", "4i", 0.278, 0, 0.178], ["O", "8j", 0.018, 0.279, 0.2743]]}}, "notes_on_the_results": {"notes": ["Through its 9 O, Ba shares faces with 1 Ba and 1 Ca, edges with 4 Ba, 3 Ca and 3 B, and corners with 6 Ba and 3 B. Through its 6 O, Ca shares faces with 2 Ba, edges with 6 Ba, and corners with 6 B. Through its 3 O, B shares edges with 3 Ba, and corners with 3 Ba and 3 Ca.", "The relaxed crystal is itself among the listed phases, one from the Materials Project, and the Materials Project or the COD lists a sample in its space group.", "No moments survive from a start with parallel spins.", "The band gap is direct, at Γ."]}, "run_times": {"relaxation_and_ground_state": ["r²SCAN single point, 2 runs (11 atoms): 7 s (60 k-points, spin-polarised) and 11 s (288 k-points) on 4 vCPUs (AMD EPYC).", "r²SCAN relaxation (11 atoms, 60 k-points, 6 steps): 11 s on 4 vCPUs (AMD EPYC).", "r²SCAN single point with band energies, 2 runs (11 atoms, 60 k-points): 6 s (bands at 5 k-points) and 17 s (bands at 114 k-points) on 4 vCPUs (AMD EPYC).", "Together these used 3.5 vCPU-minutes."]}}